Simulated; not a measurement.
{"formula": "KCu4F8", "space_group": "C2/m", "property": "orbital make-up of the electronic states", "method": {"name": "r²SCAN+U (U = 3 eV on Cu), with Löwdin's projections of the states", "program": "our DFT code", "known_error": "In our tests on eleven compounds of Cr to Ni, VASP's U, which acts on other orbitals than our DFT code's, gave the d states 1 to 9 points more of the valence edge, in one made the lowest empty state another band's, and moved the d states' centre up by up to 0.4 eV and the anion's p down by up to 0.6 in the five where those were compared, while another choice of orbitals often changes a share by 10 to 60% of itself."}, "notes": ["Our DFT code projects the states on free atoms' orbitals, made orthogonal by Löwdin's method, and our own script averages over energy, so counts and shares are approximate.", "A shell's centre is the mean energy of the middle 80% of its filled states, over all its element's atoms, and its marks are the means around their 10% and 90% points. Its count includes its share of the bonds, so a formally empty shell has one too.", "What a shell has below the lowest energy that is counted, as in the 2s bands of N, O and F, is left out, so its count can be short.", "Energies are from the Fermi level, and states are counted down to −12 eV, or −17 for K 3p. A shell may have gaps between its marks, so its centre is a mean and needn't be a level. Weight in a distant band can pull a mark far out, and the centre too.", "The U lowers the filled states of the shell that it acts on and raises the empty ones, so these figures depend on its size.", "Densities of states are of both spins, and are converged to about 5%, except beside narrow peaks and in dips. Those at the Fermi level are averaged over about 0.1 eV, so beside a steep edge they take in its tail.", "The empty d shell of K isn't projected on, though those of Ca, Sr and Ba are. So the other atoms' figures take in part of that weight, and can read up to about a fifth higher than they would beside one of those three.", "The rest of the states lies in shells that aren't named, such as most elements' outer s, or in no orbital, as between the atoms. Most metals' empty p shells aren't projected on, so their neighbours' counts and shares take in part of that weight.", "The remaining notes are on the crystal's structure and ground state.", "r²SCAN+U can choose the wrong magnetic order, or give one to a crystal that really has none."], "caution": "The crystal's structure or ground state is in some doubt; see the notes after the results.", "structure": {"cell": {"a": 11.48, "b": 5.927, "c": 8.047, "beta": 128.85}, "sites": [["K", "2a", 0, 0, 0], ["Cu", "4h", 0, 0.2493, 0.5], ["Cu", "4i", 0.2633, 0, 0.5205], ["F", "4i", 0.0003, 0, 0.6621], ["F", "4i", 0.4954, 0, 0.336], ["F", "8j", 0.2372, 0.2415, 0.3272]], "relaxed_in": "r²SCAN+U (U = 3 eV on Cu)", "starting_structure": "a calculated one from the Alexandria database"}, "values": {"filled_shells": {"K 3p": {"electrons_per_atom": 6.0, "centre_eV": -13.6, "lower_mark_eV": -13.6, "upper_mark_eV": -13.6}, "Cu 3d": {"electrons_per_atom": 9.3, "centre_eV": -4.34, "lower_mark_eV": -7.0, "upper_mark_eV": -2.9}, "F 2p": {"electrons_per_atom": 5.7, "centre_eV": -5.89, "lower_mark_eV": -7.5, "upper_mark_eV": -3.5}}, "states_at_the_fermi_level_per_eV_per_atom": 0.99, "mean_states_per_eV_per_atom_in_ranges_from_the_fermi_level": {"−1.5 to 0 eV": 0.051, "−0.3 to 0 eV": 0.26, "0 to 0.3 eV": 0.67, "0 to 1.5 eV": 0.15}, "shares_at_the_fermi_level_percent": {"Cu 3d": 81, "F 2p": 16, "the rest": 3}, "states_at_the_fermi_level_per_eV_per_atom_of_its_element": {"Cu 3d": 2.63, "F 2p": 0.26}}, "ground_state": {"method": "r²SCAN+U", "program": "our DFT code", "energy_above_hull_meV_per_atom": 104, "magnetic_order": "ferromagnetic", "kind_of_order_is_decided_in_this_method": false}, "notes_on_the_results": {"notes": ["Within 1.5 eV of the Fermi level the density of states, per eV and atom and averaged over about 0.1 eV, is highest (0.99) at the Fermi level. It stays above half of that from −0.08 to +0.13 eV. Unaveraged, it is under 0.002, as in a gap or a very light band, from about −2.33 to −0.08 eV.", "The remaining notes are on the crystal's structure and ground state.", "The lowest calculated mixture of competing phases rests on the fitted energy of Cu, with which that metal's compounds are usually off by 0.1 eV for each of its atoms, and seldom by over 0.3. Alloys and other metal-rich compounds of Cu are left out in r²SCAN+U, and one of them might lower the mixture.", "The magnetic order is undecided, since the lowest states are too close to rank with confidence.", "The electrons with a U may settle in several states, and this is the lowest that a search found in this cell.", "The ground state's Fermi level lies less than 0.1 eV above a gap of about 2.3 eV, with 1 electron between them for every 13 atoms.", "The crystal comes out as a metal with its U, which suits insulators: a U favours moments, and an order of charges or orbitals that would open a gap can be missed."]}, "run_times": {"this_property": ["Our DFT code, r²SCAN+U single point with density of states (13 atoms, 7×7×7 k-mesh, 13×13×13 k-mesh for the density of states, spin-polarised): 4.0 min on 16 vCPUs (Intel Xeon)."]}}